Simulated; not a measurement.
{"formula": "Na3Pu3SnS8", "space_group": "R-3m", "property": "orbital make-up of the electronic states", "method": {"name": "r²SCAN, with Löwdin's projections of the states", "program": "our DFT code", "known_error": "In our tests on 61 crystals, our DFT code and VASP agreed within 0.05 eV on a centre and 1 point on a share nine times in ten, but another choice of orbitals often changes a share by 10 to 60% of itself, and typically moves a centre by 0.1 eV, or by 0.3 for an early metal's d and 0.7 for a metal's p."}, "notes": ["Our DFT code projects the states on free atoms' orbitals, made orthogonal by Löwdin's method, and our own script averages over energy, so counts and shares are approximate.", "A shell's centre is the mean energy of the middle 80% of its filled states, over all its element's atoms, and its marks are the means around their 10% and 90% points. Its count includes its share of the bonds, so a formally empty shell has one too.", "Energies are from the Fermi level, and states are counted down to −12 eV, or −17 for Pu 6d, Sn 5s, Sn 5p and S 3p. A shell may have gaps between its marks, so its centre is a mean and needn't be a level. Weight in a distant band can pull a mark far out, and the centre too.", "In reality the 5f states of Pu are much changed by spin–orbit coupling and by correlation, which are left out, so their figures are only a rough guide.", "Densities of states are of both spins, and are converged to about 5%, except beside narrow peaks and in dips. Those at the Fermi level are averaged over about 0.1 eV, so beside a steep edge they take in its tail.", "The rest of the states lies in shells that aren't named, such as most elements' outer s, or in no orbital, as between the atoms. Most metals' empty p shells aren't projected on, so their neighbours' counts and shares take in part of that weight.", "The d shell of Pu is wide enough to take in part of the neighbours' states, so its weight in the filled states and at the Fermi level can be too high.", "These states are calculated without spin–orbit coupling, which would split Sn 5p.", "The remaining notes are on the crystal's structure and ground state.", "A partly filled 5f shell has several states in r²SCAN, and a calculation can end in one that is up to 0.1 eV per atom above the lowest, with another gap and another ranking of the magnetic orders.", "r²SCAN puts the filled 5f levels of plutonium too high and the empty ones too low, which can close a gap, and then makes its magnetic order unreliable.", "r²SCAN can give a metal moments that are too large, or that the real one lacks, and can choose the wrong order."], "caution": "The crystal's structure or ground state is in some doubt; see the notes after the results.", "structure": {"cell": {"a": 8.056, "c": 19.872}, "sites": [["Na", "9d", 0.5, 0, 0.5], ["Pu", "9e", 0.5, 0, 0], ["Sn", "3a", 0, 0, 0], ["S", "6c", 0, 0, 0.2562], ["S", "18h", 0.1558, 0.8442, 0.0731]], "relaxed_in": "r²SCAN", "starting_structure": "a calculated one from the Alexandria database"}, "values": {"filled_shells": {"Pu 6d": {"electrons_per_atom": 2.0, "centre_eV": null, "lower_mark_eV": null, "upper_mark_eV": -2.3}, "Pu 5f": {"electrons_per_atom": 5.3, "centre_eV": -0.93, "lower_mark_eV": -2.4, "upper_mark_eV": -0.2}, "Sn 5s": {"electrons_per_atom": 1.2, "centre_eV": -8.28, "lower_mark_eV": -13.7, "upper_mark_eV": -4.7}, "Sn 5p": {"electrons_per_atom": 1.9, "centre_eV": null, "lower_mark_eV": null, "upper_mark_eV": -3.7}, "S 3p": {"electrons_per_atom": 4.7, "centre_eV": -2.98, "lower_mark_eV": -4.4, "upper_mark_eV": -2.0}}, "states_at_the_fermi_level_per_eV_per_atom": null, "mean_states_per_eV_per_atom_in_ranges_from_the_fermi_level": {"−1.5 to 0 eV": 0.67, "−0.3 to 0 eV": 0.66, "0 to 0.3 eV": 0.085, "0 to 1.5 eV": 0.36}, "shares_at_the_fermi_level_percent": {"Pu 5f": 90, "S 3p": 4, "Pu 6d": 3, "Sn 5s": 2, "the rest": 1}, "states_at_the_fermi_level_per_eV_per_atom_of_its_element": null}, "ground_state": {"method": "r²SCAN", "program": "our DFT code", "energy_above_hull_meV_per_atom": 21, "magnetic_order": "ferromagnetic", "kind_of_order_is_decided_in_this_method": false}, "notes_on_the_results": {"notes": ["Part of Pu 6d lies far down, among the s bands, which pull its lower mark down to −12.9 eV, and can pull its centre too, which comes out at −5.28 eV, so neither is given as a value.", "Part of Sn 5p lies far down, among the s bands, which pull its lower mark down to −12.9 eV, and can pull its centre too, which comes out at −6.38 eV, so neither is given as a value.", "No value is given for the states at the Fermi level, since the states vary too steeply with energy there for an average to describe them.", "Within 1.5 eV of the Fermi level the density of states, per eV and atom and averaged over about 0.1 eV, is highest (1.43) at −1.10 eV. It stays above half of that from −1.23 to −0.83 eV. Unaveraged, it is under 0.002, as in a gap or a very light band, from about −1.79 to −1.29 eV.", "The remaining notes are on the crystal's structure and ground state.", "The ground state's moments on plutonium are the spins alone, without the orbital moments that spin–orbit coupling brings. The real moments on plutonium, and their order, may be quite different, or they may vanish.", "The magnetic order is undecided, since the lowest states are too close to rank with confidence."]}, "run_times": {"this_property": ["Our DFT code, r²SCAN single point with density of states (15 atoms, 6×6×6 k-mesh, 10×10×10 k-mesh for the density of states, spin-polarised): 1.9 min on 16 vCPUs (Intel Xeon)."]}}